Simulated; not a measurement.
{"formula": "SrAgCrTe3", "space_group": "P2_1/m", "property": "relaxed structure and formation energy", "method": {"name": "r²SCAN+rVV10", "program": "dft"}, "notes": ["The values with spin–orbit coupling rest on a further run, with no atom moved and the spins started along c. All the others leave it out.", "The hull is built from a list of measured and predicted phases of these elements, in the same method. Most of those were relaxed by a learned potential and then loosely by DFT, which in a few left the potential's cell as it was.", "In our tests the cohesive energies of 22 transition metals missed by 0.4 eV per atom on average, and a compound carries its elements' errors in proportion.", "A label such as Te1 counts that element's sites, in the structure's order.", "Our list of phases has no other structure of this formula, so none was compared.", "Its gap is called direct or indirect in the zone of the magnetic cell, which is twice as large as the crystal's primitive cell and folds its bands.", "Its band edges weren't searched for again with spin–orbit coupling, so its gap with that may be too wide. Its two gaps alone don't show whether spin–orbit coupling has inverted the bands.", "r²SCAN+rVV10 can choose the wrong magnetic order, or give one to a crystal that really has none."], "caution": "Some of these results are doubtful; see the notes after them.", "values": {"formation_energy_eV_per_atom": -0.838, "energy_above_hull_meV_per_atom": 54, "cohesive_energy_eV_per_atom": 3.57, "band_gap_eV": 0.18, "gap_is_direct": true, "least_direct_gap_eV": 0.18, "density_g_per_cm3": 6.41, "volume_Å3_per_atom": 27.23, "magnetic_order": "antiferromagnetic", "kind_of_order_is_decided_in_this_method": true, "net_moment_μB_per_formula_unit": 0.0, "formation_energy_with_spin_orbit_eV_per_atom": -0.831, "band_gap_with_spin_orbit_eV": 0.09, "dimensions_of_bonding": 3, "is_polar": false, "nearest_neighbours_Å": {"Cr–Te": 2.73, "Ag–Te": 2.78, "Sr–Te": 3.36}, "neighbours": {"Ag": "4 Te (1 at 2.78, 2 at 2.84 and 1 at 2.93 Å), 2 Ag at 2.82 Å, 2 Cr at 3.52 Å and 1 Sr at 3.54 Å [AgTe₄ tetrahedron, angles 97 to 122°]", "Sr": "8 Te at 3.36 to 4.01 Å and 3 Ag (1 at 3.54 and 2 at 3.68 Å)", "Cr": "6 Te at 2.73 to 2.86 Å [CrTe₆ octahedron, angles 81 to 102°]", "Te1": "1 Ag at 2.78 Å, 2 Cr at 2.84 Å and 3 Sr (2 at 3.40 and 1 at 3.68 Å)", "Te2": "3 Cr (1 at 2.73 and 2 at 2.79 Å) and 2 Sr at 3.36 Å", "Te3": "3 Ag (2 at 2.84 and 1 at 2.93 Å), 1 Cr at 2.86 Å and 3 Sr (2 at 3.36 and 1 at 4.01 Å)"}, "lowest_mixture_of_other_formulas": [{"formula": "AgCr2Te4", "space_group": "Fd-3m", "share_of_atoms": 0.583, "formation_energy_eV_per_atom": -0.364, "structure_is_from": "the Materials Project"}, {"formula": "SrTe", "space_group": "Fm-3m", "share_of_atoms": 0.333, "formation_energy_eV_per_atom": -2.04, "structure_is_from": "the Materials Project"}, {"formula": "Ag", "share_of_atoms": 0.083}], "energy_above_that_mixture_meV_per_atom": 54}, "structure": {"cell": {"a": 8.155, "b": 4.256, "c": 9.749, "beta": 105}, "sites": [["Ag", "2e", 0.0765, 0.25, 0.0884], ["Sr", "2e", 0.2099, 0.25, 0.7708], ["Cr", "2e", 0.672, 0.25, 0.6532], ["Te", "2e", 0.1108, 0.25, 0.3801], ["Te", "2e", 0.5544, 0.25, 0.3642], ["Te", "2e", 0.7111, 0.25, 0.9537]], "relaxed_in": "r²SCAN+rVV10", "before_relaxation": {"source": "a calculated one from the Open Quantum Materials Database", "space_group": "P2_1/m", "cell": {"a": 8.038, "b": 4.262, "c": 10.028, "beta": 106.07}, "sites": [["Ag", "2e", 0.0788, 0.25, 0.0946], ["Sr", "2e", 0.225, 0.25, 0.7823], ["Cr", "2e", 0.6771, 0.25, 0.6538], ["Te", "2e", 0.1024, 0.25, 0.3776], ["Te", "2e", 0.5541, 0.25, 0.3713], ["Te", "2e", 0.7044, 0.25, 0.9464]]}}, "notes_on_the_results": {"notes": ["DFT reaches this structure both by itself and after a learned potential has taken the relaxation's first steps. No distortion of lower symmetry was looked for, except any that an order of spins or orbitals brings, so the crystal may be unstable against one.", "Through its 4 Te, Ag shares edges with 2 Ag, 3 Sr and 2 Cr, and corners with 2 Ag (Ag–Te–Ag 97°), 6 Sr and 1 Cr. Through its 8 Te, Sr shares faces with 2 Sr and 1 Cr, edges with 3 Ag, 4 Sr and 3 Cr, and corners with 6 Ag and 6 Cr. Through its 6 Te, Cr shares a face with 1 Sr, edges with 2 Ag, 3 Sr and 4 Cr, and corners with 1 Ag and 6 Sr.", "The formation energy is relative to fcc Ag, fcc Sr (ferromagnetic in r²SCAN+rVV10, unlike the real metal; the moments lower that metal by about 8 meV per Sr atom), antiferromagnetic bcc Cr and trigonal Te.", "Calculated moments can open a gap as narrow as this crystal's in one that is really a metal, as r²SCAN's do in TaSe₂, though a real gap may also be wider."], "on_the_method": {"known_error": "On compounds with a large volume per atom in our tests, it missed measured formation enthalpies by 0.06 eV per atom and volumes by 1.7% on average. Its competing phases and elements may have used any of our builds. Put on one zero, their energies agreed within 0.13 meV per atom in nine of ten, but about one magnetic run in fifty ended in another state."}}, "run_times": {"relaxation_and_ground_state": ["The learned potential PET-OMat, first guess at the structure, which DFT may not use (12 atoms): 14 s on 4 vCPUs (AMD EPYC).", "r²SCAN+rVV10 single point, 2 runs (12 atoms, 32 k-points, spin-polarised): 18 to 20 s each on 4 vCPUs (AMD EPYC).", "r²SCAN+rVV10 single point, 17 runs (spin-polarised): from 14 s (12 atoms, 160 k-points, light settings) to 74 s (48 atoms, 40 k-points, light settings) on 16 vCPUs (AMD EPYC), summing to 8.7 min.", "r²SCAN+rVV10 relaxation, 3 runs (12 atoms, spin-polarised): from 13 s (32 k-points, 5 steps) to 18 s (120 k-points, 2 steps) on 16 vCPUs (AMD EPYC), summing to 49 s.", "r²SCAN+rVV10 single point with band energies, 3 runs (24 atoms, spin-polarised): from 24 s (18 k-points, bands at 14 k-points) to 2.1 min (144 k-points, bands at 85 k-points) on 16 vCPUs (AMD EPYC), summing to 3.5 min.", "r²SCAN+rVV10+SOC single point with band energies (24 atoms, 18 k-points, bands at 14 k-points): 55 s on 16 vCPUs (AMD EPYC).", "Together these used 3.8 vCPU-hours."]}}